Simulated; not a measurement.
{"formula": "C15H15NO3", "space_group": "P2_1", "property": "orbital make-up of the electronic states", "method": {"name": "r²SCAN+rVV10, with Löwdin's projections of the states", "program": "our DFT code", "known_error": "In our tests on 61 crystals, our DFT code and VASP agreed within 0.05 eV on a centre and 1 point on a share nine times in ten, but another choice of orbitals often changes a share by 10 to 60% of itself, and typically moves a centre by 0.1 eV, or by 0.3 for an early metal's d and 0.7 for a metal's p."}, "notes": ["Our DFT code projects the states on free atoms' orbitals, made orthogonal by Löwdin's method, and our own script averages over energy, so counts and shares are approximate.", "A shell's centre is the mean energy of the middle 80% of its filled states, over all its element's atoms, and its marks are the means around their 10% and 90% points. Its count includes its share of the bonds, so a formally empty shell has one too.", "Energies are from the valence-band top, and states are counted down to −12 eV. A shell may have gaps between its marks, so its centre is a mean and needn't be a level. Weight in a distant band can pull a mark far out, and the centre too.", "The shares of the highest filled and the lowest empty state are means over any states that are degenerate with them. Those within 0.3 eV can differ, since a flatter band nearby can outweigh that state.", "The rest of the states lies in shells that aren't named, such as most elements' outer s, or in no orbital, as between the atoms.", "The remaining notes are on the crystal's structure and ground state.", "In a crystal of molecules, the gap in r²SCAN+rVV10 was typically 35 to 45% narrower than by G₀W₀ in our tests."], "caution": "Some of these results are doubtful; see the notes after them.", "structure": {"cell": {"a": 8.108, "b": 5.946, "c": 12.734, "beta": 98.41}, "sites": [["C", "2a", 0.042, 0, 0.2039], ["C", "2a", 0.0294, 0.6996, 0.838], ["C", "2a", 0.0732, 0.3702, 0.1327], ["C", "2a", 0.1147, 0.0149, 0.6028], ["C", "2a", 0.1584, 0.0482, 0.4922], ["C", "2a", 0.2139, 0.9691, 0.216], ["C", "2a", 0.2162, 0.7254, 0.8509], ["C", "2a", 0.2446, 0.3394, 0.1444], ["C", "2a", 0.2466, 0.874, 0.6648], ["C", "2a", 0.2906, 0.6606, 0.609], ["C", "2a", 0.3151, 0.1384, 0.1855], ["C", "2a", 0.2961, 0.8307, 0.9568], ["C", "2a", 0.3377, 0.0771, 0.8257], ["C", "2a", 0.3474, 0.0123, 0.5032], ["C", "2a", 0.3915, 0.8663, 0.601], ["H", "2a", 0.019, 0.5275, 0.1007], ["H", "2a", 0.0368, 0.3676, 0.7723], ["H", "2a", 0.0904, 0.9228, 0.4395], ["H", "2a", 0.1186, 0.2133, 0.4611], ["H", "2a", 0.2046, 0.6066, 0.5403], ["H", "2a", 0.21, 0.8431, 0.0146], ["H", "2a", 0.2681, 0.8119, 0.2476], ["H", "2a", 0.2715, 0.5611, 0.8399], ["H", "2a", 0.3237, 0.4719, 0.1209], ["H", "2a", 0.3428, 0.5276, 0.6619], ["H", "2a", 0.3857, 0.9378, 0.4322], ["H", "2a", 0.4091, 0.7424, 0.9912], ["H", "2a", 0.4114, 0.1733, 0.517], ["H", "2a", 0.4482, 0.1105, 0.192], ["H", "2a", 0.4836, 0.3718, 0.3551], ["O", "2a", -0.0043, 0.0949, 0.6375], ["O", "2a", 0.3436, 0.0574, 0.9318], ["O", "2a", 0.386, 0.244, 0.7841], ["N", "2a", 0.2732, 0.887, 0.7768]], "relaxed_in": "r²SCAN+rVV10", "starting_structure": "a measured one from the Crystallography Open Database"}, "values": {"filled_shells": {"C 2p": {"electrons_per_atom": 2.7, "centre_eV": -4.82, "lower_mark_eV": -9.3, "upper_mark_eV": -1.2}, "H 1s": {"electrons_per_atom": 0.7, "centre_eV": -5.52, "lower_mark_eV": -9.8, "upper_mark_eV": -2.5}, "O 2p": {"electrons_per_atom": 4.5, "centre_eV": -3.82, "lower_mark_eV": -7.6, "upper_mark_eV": -0.9}, "N 2p": {"electrons_per_atom": 3.5, "centre_eV": -5.52, "lower_mark_eV": -11.0, "upper_mark_eV": -0.5}}, "shares_within_0.3_eV_of_the_valence_band_top_percent": {"O 2p": 38, "C 2p": 38, "N 2p": 17, "H 1s": 4, "the rest": 3}, "shares_within_0.3_eV_of_the_conduction_band_bottom_percent": {"C 2p": 61, "O 2p": 25, "H 1s": 7, "the rest": 7}, "shares_of_the_highest_filled_state_percent": {"O 2p": 37, "C 2p": 36, "N 2p": 19, "H 1s": 5, "the rest": 3}, "shares_of_the_lowest_empty_state_percent": {"C 2p": 60, "O 2p": 24, "H 1s": 8, "the rest": 8}}, "ground_state": {"method": "r²SCAN+rVV10", "program": "our DFT code", "energy_above_hull_meV_per_atom": 204, "magnetic_order": "none"}, "notes_on_the_results": {"notes": ["What a shell has below the lowest energy that is counted, as in the 2s bands of N, O and F, is left out, so its count can be short. That limit may run through a band here, so the marks and centres of N 2p may depend on it.", "The remaining notes are on the crystal's structure and ground state.", "Its volume ends 5% smaller than in the measured structure from which it began. The calculation leaves out thermal and zero-point expansion."]}, "run_times": {"this_property": ["Our DFT code, r²SCAN+rVV10 single point with density of states (68 atoms, 45 k-points, 350-point k-mesh for the density of states): 4.9 min on 16 vCPUs (Intel Xeon)."]}}